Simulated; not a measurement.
{"series": "Loss of X from AlX3 as a radical, in the gas", "what_changes": "the ligand X", "about": "These values are gathered from the members' own records, and the series may have further members that aren't given here. A pair of members is compared in the methods that have both. The methods disagree on it if two put it in opposite orders, each by more than any stated margin, and it's otherwise too close to tell if one is within that margin. Signs are counted likewise. A percentage is null where the mean size is within the margin. Agreement between methods doesn't show that they're right.", "quantities": [{"quantity": "the reaction's enthalpy at 298 K, in kJ/mol", "methods_and_checks": ["Single points, in Gaussian bases, on PBE0-D3(BJ) structures, with shared vibrational and spin–orbit terms. CCSD(T) is in a triple-zeta basis, with MP2's correction to quadruple zeta. A member may never have been made. The check that follows covers only the members that are marked as within it. On 36 measured main-group bond enthalpies (nearly all to H, halogens or alkyls, and none of them to Ga or In), ωB97M-V is off by a mean of 10 kJ/mol (3.1%), and passes the marks that were set beforehand."], "members": [{"member": "AlCp3 (X = Cp)", "ωB97M-V": 272.4, "PBE0-D3(BJ)": 261.5, "r²SCAN-D4": 253.0, "ωB97M(2)": 273.4, "CCSD(T)": 269.5}, {"member": "Al(MeCp)3 (X = MeCp, methylcyclopentadienyl)", "ωB97M-V": 268.0, "PBE0-D3(BJ)": 257.0, "r²SCAN-D4": 248.1, "ωB97M(2)": 269.7, "CCSD(T)": 266.6}, {"member": "Al(EtCp)3 (X = EtCp, ethylcyclopentadienyl)", "ωB97M-V": 274.4, "PBE0-D3(BJ)": 262.6, "r²SCAN-D4": 254.5, "ωB97M(2)": 274.9}, {"member": "Al(iPrCp)3 (X = iPrCp, isopropylcyclopentadienyl)", "ωB97M-V": 276.4, "PBE0-D3(BJ)": 263.4, "r²SCAN-D4": 254.7, "ωB97M(2)": 276.7}, {"member": "Al(allyl)3 (X = allyl, allyl)", "note": "The DFT code warned of allyl in CCSD(T) (reference not lowest), so that method's value is less sure.", "ωB97M-V": 276.1, "PBE0-D3(BJ)": 248.0, "r²SCAN-D4": 228.7, "ωB97M(2)": 274.2, "CCSD(T)": 265.8}, {"member": "AlH3 (X = H)", "ωB97M-V": 359.7, "PBE0-D3(BJ)": 333.3, "r²SCAN-D4": 337.1, "ωB97M(2)": 356.1, "CCSD(T)": 354.6}, {"member": "AlMe3 (X = Me)", "ωB97M-V": 356.5, "PBE0-D3(BJ)": 332.0, "r²SCAN-D4": 319.8, "ωB97M(2)": 351.7, "CCSD(T)": 344.5}, {"member": "AlEt3 (X = Et)", "ωB97M-V": 328.9, "PBE0-D3(BJ)": 302.2, "r²SCAN-D4": 290.0, "ωB97M(2)": 325.6, "CCSD(T)": 320.1}, {"member": "Al(nPr)3 (X = nPr, propyl)", "ωB97M-V": 339.1, "PBE0-D3(BJ)": 310.2, "r²SCAN-D4": 297.7, "ωB97M(2)": 333.7, "CCSD(T)": 327.7}, {"member": "Al(iPr)3 (X = iPr, isopropyl)", "ωB97M-V": 304.0, "PBE0-D3(BJ)": 276.4, "r²SCAN-D4": 262.0, "ωB97M(2)": 302.1, "CCSD(T)": 297.8}, {"member": "Al(iBu)3 (X = iBu, isobutyl)", "ωB97M-V": 343.8, "PBE0-D3(BJ)": 314.0, "r²SCAN-D4": 301.8, "ωB97M(2)": 337.7, "CCSD(T)": 331.4}, {"member": "Al(tBu)3 (X = tBu, tert-butyl)", "ωB97M-V": 286.2, "PBE0-D3(BJ)": 254.9, "r²SCAN-D4": 239.3, "ωB97M(2)": 284.1, "CCSD(T)": 281.2}, {"member": "Al(CF3)3 (X = CF3, trifluoromethyl)", "ωB97M-V": 320.9, "PBE0-D3(BJ)": 288.0, "r²SCAN-D4": 281.1, "ωB97M(2)": 314.4, "CCSD(T)": 311.9}, {"member": "Al(vinyl)3 (X = vinyl, vinyl)", "ωB97M-V": 397.2, "PBE0-D3(BJ)": 368.9, "r²SCAN-D4": 357.0, "ωB97M(2)": 392.1, "CCSD(T)": 385.8}, {"member": "Al(SiH3)3 (X = SiH3, silyl)", "ωB97M-V": 283.6, "PBE0-D3(BJ)": 271.3, "r²SCAN-D4": 260.1, "ωB97M(2)": 281.7, "CCSD(T)": 280.0}, {"member": "Al(SiMe3)3 (X = SiMe3, trimethylsilyl)", "ωB97M-V": 282.0, "PBE0-D3(BJ)": 264.0, "r²SCAN-D4": 252.2, "ωB97M(2)": 278.8, "CCSD(T)": 278.1}, {"member": "AlF3 (X = F)", "ωB97M-V": 644.4, "PBE0-D3(BJ)": 616.8, "r²SCAN-D4": 629.1, "ωB97M(2)": 632.5, "CCSD(T)": 647.5}, {"member": "AlCl3 (X = Cl)", "ωB97M-V": 487.8, "PBE0-D3(BJ)": 468.3, "r²SCAN-D4": 473.1, "ωB97M(2)": 479.1, "CCSD(T)": 479.2}, {"member": "AlBr3 (X = Br)", "ωB97M-V": 403.1, "PBE0-D3(BJ)": 395.5, "r²SCAN-D4": 399.0, "ωB97M(2)": 407.5, "CCSD(T)": 408.6}, {"member": "AlI3 (X = I)", "ωB97M-V": 314.8, "PBE0-D3(BJ)": 313.1, "r²SCAN-D4": 309.1, "ωB97M(2)": 324.3, "CCSD(T)": 323.6}, {"member": "Al(NCO)3 (X = NCO, isocyanato)", "ωB97M-V": 522.0, "PBE0-D3(BJ)": 500.8, "r²SCAN-D4": 495.2, "ωB97M(2)": 515.7, "CCSD(T)": 514.2}, {"member": "Al(NH2)3 (X = NH2, amido)", "note": "In PBE0-D3(BJ), Al(NH2)3 keeps 1 stray imaginary mode, of up to 87i cm⁻¹, which pushing the atoms that way didn't remove.", "ωB97M-V": 459.1, "PBE0-D3(BJ)": 428.0, "r²SCAN-D4": 422.6, "ωB97M(2)": 449.4, "CCSD(T)": 446.6}, {"member": "Al(NHMe)3 (X = NHMe, methylamido)", "ωB97M-V": 421.0, "PBE0-D3(BJ)": 388.5, "r²SCAN-D4": 380.2, "ωB97M(2)": 412.4, "CCSD(T)": 411.7}, {"member": "Al(NHtBu)3 (X = NHtBu, tert-butylamido)", "ωB97M-V": 424.5, "PBE0-D3(BJ)": 388.9, "r²SCAN-D4": 381.5, "ωB97M(2)": 414.4, "CCSD(T)": 413.2}, {"member": "Al(NMe2)3 (X = NMe2, dimethylamido)", "ωB97M-V": 397.7, "PBE0-D3(BJ)": 364.9, "r²SCAN-D4": 353.9, "ωB97M(2)": 390.4, "CCSD(T)": 390.0}, {"member": "Al(NEtMe)3 (X = NEtMe, ethylmethylamido)", "ωB97M-V": 393.4, "PBE0-D3(BJ)": 360.2, "r²SCAN-D4": 348.7, "ωB97M(2)": 385.2, "CCSD(T)": 385.4}, {"member": "Al(NEt2)3 (X = NEt2, diethylamido)", "ωB97M-V": 396.6, "PBE0-D3(BJ)": 362.0, "r²SCAN-D4": 349.5, "ωB97M(2)": 387.1, "CCSD(T)": 386.0}, {"member": "Al(NiPr2)3 (X = NiPr2, diisopropylamido)", "ωB97M-V": 381.2, "PBE0-D3(BJ)": 342.8, "r²SCAN-D4": 326.3, "ωB97M(2)": 368.3}, {"member": "Al(hmds)3 (X = hmds, bis(trimethylsilyl)amido)", "ωB97M-V": 492.5, "PBE0-D3(BJ)": 458.6, "r²SCAN-D4": 437.1, "ωB97M(2)": 473.6}, {"member": "Al(OH)3 (X = OH, hydroxo)", "ωB97M-V": 542.5, "PBE0-D3(BJ)": 513.7, "r²SCAN-D4": 516.2, "ωB97M(2)": 536.5, "CCSD(T)": 540.9}, {"member": "Al(OMe)3 (X = OMe, methoxo)", "ωB97M-V": 478.5, "PBE0-D3(BJ)": 444.9, "r²SCAN-D4": 443.5, "ωB97M(2)": 472.5, "CCSD(T)": 481.7}, {"member": "Al(OEt)3 (X = OEt, ethoxo)", "ωB97M-V": 481.3, "PBE0-D3(BJ)": 447.0, "r²SCAN-D4": 445.7, "ωB97M(2)": 474.8, "CCSD(T)": 484.2}, {"member": "Al(OiPr)3 (X = OiPr, isopropoxo)", "ωB97M-V": 494.5, "PBE0-D3(BJ)": 459.5, "r²SCAN-D4": 458.1, "ωB97M(2)": 485.6, "CCSD(T)": 493.3}, {"member": "Al(OtBu)3 (X = OtBu, tert-butoxo)", "ωB97M-V": 500.5, "PBE0-D3(BJ)": 463.8, "r²SCAN-D4": 462.5, "ωB97M(2)": 491.7, "CCSD(T)": 498.8}, {"member": "Al(OSiMe3)3 (X = OSiMe3, trimethylsiloxo)", "ωB97M-V": 568.9, "PBE0-D3(BJ)": 536.6, "r²SCAN-D4": 534.5, "ωB97M(2)": 560.0, "CCSD(T)": 570.8}, {"member": "Al(SH)3 (X = SH, sulfanyl)", "ωB97M-V": 393.4, "PBE0-D3(BJ)": 376.3, "r²SCAN-D4": 373.6, "ωB97M(2)": 388.9, "CCSD(T)": 384.7}, {"member": "Al(SMe)3 (X = SMe, methanethiolato)", "ωB97M-V": 374.2, "PBE0-D3(BJ)": 354.2, "r²SCAN-D4": 350.7, "ωB97M(2)": 370.4, "CCSD(T)": 367.3}, {"member": "Al(OAc)3 (X = OAc, acetato)", "note": "The DFT code warned of OAc in CCSD(T) (other roots, reference not lowest), so that method's value is less sure.", "ωB97M-V": 603.8, "PBE0-D3(BJ)": 553.9, "r²SCAN-D4": 544.4, "ωB97M(2)": 585.4, "CCSD(T)": 588.9}, {"member": "Al(acac)3 (X = acac, acetylacetonato)", "note": "The DFT code warned of Al(acac)2 in ωB97M-V (changed spin), so that method's value is less sure. The DFT code warned of Al(acac)2 in ωB97M(2) (changed spin), so that method's value is less sure. The DFT code warned of Al(acac)2 in r²SCAN-D4 (changed spin), so that method's value is less sure.", "ωB97M-V": 467.6, "PBE0-D3(BJ)": 406.0, "r²SCAN-D4": 396.7, "ωB97M(2)": 466.7}, {"member": "Al(tfac)3 (X = tfac, trifluoroacetylacetonato)", "note": "The DFT code warned of Al(tfac)2 in ωB97M-V (changed spin), so that method's value is less sure. The DFT code warned of Al(tfac)2 in ωB97M(2) (changed spin), so that method's value is less sure. The DFT code warned of Al(tfac)2 in r²SCAN-D4 (changed spin), so that method's value is less sure.", "ωB97M-V": 465.1, "PBE0-D3(BJ)": 403.1, "r²SCAN-D4": 394.3, "ωB97M(2)": 464.3}, {"member": "Al(hfac)3 (X = hfac, hexafluoroacetylacetonato)", "note": "The DFT code warned of Al(hfac)2 in ωB97M-V (changed spin), so that method's value is less sure. The DFT code warned of Al(hfac)2 in ωB97M(2) (changed spin), so that method's value is less sure. The DFT code warned of Al(hfac)2 in r²SCAN-D4 (changed spin), so that method's value is less sure.", "ωB97M-V": 461.6, "PBE0-D3(BJ)": 402.8, "r²SCAN-D4": 393.1, "ωB97M(2)": 460.6}, {"member": "Al(thd)3 (X = thd, 2,2,6,6-tetramethyl-3,5-heptanedionato)", "note": "The DFT code warned of Al(thd)2 in ωB97M-V (changed spin), so that method's value is less sure. The DFT code warned of Al(thd)2 in ωB97M(2) (changed spin), so that method's value is less sure. The DFT code warned of Al(thd)2 in r²SCAN-D4 (changed spin), so that method's value is less sure.", "ωB97M-V": 503.2, "PBE0-D3(BJ)": 442.4, "r²SCAN-D4": 427.2, "ωB97M(2)": 499.1}, {"member": "Al(acnac)3 (X = acnac, 4-methylamino-3-penten-2-onato)", "note": "The DFT code warned of Al(acnac)2 in ωB97M-V (changed spin), so that method's value is less sure. The DFT code warned of Al(acnac)2 in ωB97M(2) (changed spin), so that method's value is less sure. The DFT code warned of Al(acnac)2 in r²SCAN-D4 (changed spin), so that method's value is less sure.", "ωB97M-V": 438.1, "PBE0-D3(BJ)": 372.1, "r²SCAN-D4": 361.3, "ωB97M(2)": 438.3}, {"member": "Al(nacnac)3 (X = nacnac, N,N'-dimethyl-2,4-pentanediiminato)", "note": "The DFT code warned of Al(nacnac)2 in ωB97M-V (changed spin), so that method's value is less sure. The DFT code warned of Al(nacnac)2 in ωB97M(2) (changed spin), so that method's value is less sure. The DFT code warned of Al(nacnac)2 in r²SCAN-D4 (changed spin), so that method's value is less sure.", "ωB97M-V": 362.5, "PBE0-D3(BJ)": 298.5, "r²SCAN-D4": 283.2, "ωB97M(2)": 365.4}, {"member": "Al(Me-amd)3 (X = Me-amd, N,N'-dimethylacetamidinato)", "ωB97M-V": 473.9, "PBE0-D3(BJ)": 440.0, "r²SCAN-D4": 429.7, "ωB97M(2)": 464.8}, {"member": "Al(iPr-fmd)3 (X = iPr-fmd, N,N'-diisopropylformamidinato)", "ωB97M-V": 495.0, "PBE0-D3(BJ)": 454.8, "r²SCAN-D4": 440.8, "ωB97M(2)": 479.7}, {"member": "Al(iPr-amd)3 (X = iPr-amd, N,N'-diisopropylacetamidinato)", "ωB97M-V": 503.4, "PBE0-D3(BJ)": 454.3, "r²SCAN-D4": 442.0, "ωB97M(2)": 485.2}, {"member": "Al(guan)3 (X = guan, N,N'-diisopropyl-2-dimethylamidoguanidinato)", "ωB97M-V": 467.3, "PBE0-D3(BJ)": 412.8, "r²SCAN-D4": 396.9, "ωB97M(2)": 442.0}, {"member": "Al(triaz)3 (X = triaz, 1,3-diisopropyltriazenido)", "ωB97M-V": 457.1, "PBE0-D3(BJ)": 428.0, "r²SCAN-D4": 414.5, "ωB97M(2)": 458.0}, {"member": "Al(dmae)3 (X = dmae, 2-dimethylaminoethoxo)", "ωB97M-V": 531.3, "PBE0-D3(BJ)": 476.0, "r²SCAN-D4": 461.5, "ωB97M(2)": 517.3}, {"member": "Al(dmap)3 (X = dmap, 1-dimethylamino-2-propoxo)", "ωB97M-V": 528.5, "PBE0-D3(BJ)": 473.2, "r²SCAN-D4": 457.4, "ωB97M(2)": 512.9}, {"member": "Al(dmamp)3 (X = dmamp, 1-dimethylamino-2-methyl-2-propoxo)", "ωB97M-V": 527.4, "PBE0-D3(BJ)": 469.2, "r²SCAN-D4": 453.4, "ωB97M(2)": 509.2}, {"member": "Al(mmp)3 (X = mmp, 1-methoxy-2-methyl-2-propoxo)", "ωB97M-V": 538.1, "PBE0-D3(BJ)": 491.2, "r²SCAN-D4": 482.1, "ωB97M(2)": 523.1}, {"member": "Al(dmp)3 (X = dmp, 3-dimethylaminopropyl)", "ωB97M-V": 356.5, "PBE0-D3(BJ)": 315.7, "r²SCAN-D4": 300.4, "ωB97M(2)": 342.4}], "agreement": {"margin": 4.0, "all methods": {"on_each_member's_sign": {"agree": 54, "disagree": 0}, "on_each_pair's_order": {"agree": 1302, "disagree": 70, "too_close_to_tell": 59}}, "PBE0-D3(BJ) against ωB97M-V": {"on_each_member's_sign": {"agree": 54, "disagree": 0}, "on_each_pair's_order": {"agree": 1335, "disagree": 43, "too_close_to_tell": 53}, "mean_difference": -34.0, "mean_absolute_difference_as_percent_of_the_mean_size": 8.1, "mean_absolute_difference_in_changes_between_members_as_percent_of_their_mean_size": 16.2}, "r²SCAN-D4 against ωB97M-V": {"on_each_member's_sign": {"agree": 54, "disagree": 0}, "on_each_pair's_order": {"agree": 1312, "disagree": 60, "too_close_to_tell": 59}, "mean_difference": -42.9, "mean_absolute_difference_as_percent_of_the_mean_size": 10.2, "mean_absolute_difference_in_changes_between_members_as_percent_of_their_mean_size": 20.1}, "ωB97M(2) against ωB97M-V": {"on_each_member's_sign": {"agree": 54, "disagree": 0}, "on_each_pair's_order": {"agree": 1370, "disagree": 6, "too_close_to_tell": 55}, "mean_difference": -6.66, "mean_absolute_difference_as_percent_of_the_mean_size": 1.8, "mean_absolute_difference_in_changes_between_members_as_percent_of_their_mean_size": 6.9}, "CCSD(T) against ωB97M-V": {"on_each_member's_sign": {"agree": 34, "disagree": 0}, "on_each_pair's_order": {"agree": 538, "disagree": 2, "too_close_to_tell": 21}, "mean_difference": -5.55, "mean_absolute_difference_as_percent_of_the_mean_size": 1.7, "mean_absolute_difference_in_changes_between_members_as_percent_of_their_mean_size": 5.8}}}, {"quantity": "the length of the bond that breaks, in Å", "methods_and_checks": ["Relaxed in PBE0-D3(BJ), in the DFT code. On 33 measured gas-phase bond lengths, PBE0-D3(BJ) is off by a mean of 0.009 Å (0.5%), and passes the marks that were set beforehand."], "members": [{"member": "AlH3 (X = H)", "PBE0-D3(BJ)": 1.584}, {"member": "AlMe3 (X = Me)", "PBE0-D3(BJ)": 1.958}, {"member": "AlEt3 (X = Et)", "PBE0-D3(BJ)": 1.967}, {"member": "Al(nPr)3 (X = nPr, propyl)", "PBE0-D3(BJ)": 1.972}, {"member": "Al(iPr)3 (X = iPr, isopropyl)", "PBE0-D3(BJ)": 1.978}, {"member": "Al(iBu)3 (X = iBu, isobutyl)", "PBE0-D3(BJ)": 1.97}, {"member": "Al(tBu)3 (X = tBu, tert-butyl)", "PBE0-D3(BJ)": 2.003}, {"member": "Al(CF3)3 (X = CF3, trifluoromethyl)", "PBE0-D3(BJ)": 2.02}, {"member": "Al(vinyl)3 (X = vinyl, vinyl)", "PBE0-D3(BJ)": 1.943}, {"member": "Al(SiH3)3 (X = SiH3, silyl)", "PBE0-D3(BJ)": 2.458}, {"member": "Al(SiMe3)3 (X = SiMe3, trimethylsilyl)", "PBE0-D3(BJ)": 2.473}, {"member": "AlF3 (X = F)", "PBE0-D3(BJ)": 1.629}, {"member": "AlCl3 (X = Cl)", "PBE0-D3(BJ)": 2.068}, {"member": "AlBr3 (X = Br)", "PBE0-D3(BJ)": 2.225}, {"member": "AlI3 (X = I)", "PBE0-D3(BJ)": 2.451}, {"member": "Al(NCO)3 (X = NCO, isocyanato)", "PBE0-D3(BJ)": 1.743}, {"member": "Al(NH2)3 (X = NH2, amido)", "PBE0-D3(BJ)": 1.771}, {"member": "Al(NHMe)3 (X = NHMe, methylamido)", "PBE0-D3(BJ)": 1.773}, {"member": "Al(NHtBu)3 (X = NHtBu, tert-butylamido)", "PBE0-D3(BJ)": 1.781}, {"member": "Al(NMe2)3 (X = NMe2, dimethylamido)", "PBE0-D3(BJ)": 1.777}, {"member": "Al(NEtMe)3 (X = NEtMe, ethylmethylamido)", "PBE0-D3(BJ)": 1.78}, {"member": "Al(NEt2)3 (X = NEt2, diethylamido)", "PBE0-D3(BJ)": 1.788}, {"member": "Al(NiPr2)3 (X = NiPr2, diisopropylamido)", "PBE0-D3(BJ)": 1.805}, {"member": "Al(hmds)3 (X = hmds, bis(trimethylsilyl)amido)", "PBE0-D3(BJ)": 1.808}, {"member": "Al(OH)3 (X = OH, hydroxo)", "PBE0-D3(BJ)": 1.688}, {"member": "Al(OMe)3 (X = OMe, methoxo)", "PBE0-D3(BJ)": 1.678}, {"member": "Al(OEt)3 (X = OEt, ethoxo)", "PBE0-D3(BJ)": 1.682}, {"member": "Al(OiPr)3 (X = OiPr, isopropoxo)", "PBE0-D3(BJ)": 1.684}, {"member": "Al(OtBu)3 (X = OtBu, tert-butoxo)", "PBE0-D3(BJ)": 1.683}, {"member": "Al(OSiMe3)3 (X = OSiMe3, trimethylsiloxo)", "PBE0-D3(BJ)": 1.676}, {"member": "Al(SH)3 (X = SH, sulfanyl)", "PBE0-D3(BJ)": 2.176}, {"member": "Al(SMe)3 (X = SMe, methanethiolato)", "PBE0-D3(BJ)": 2.173}]}]}